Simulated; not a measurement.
{"formula": "NaV2O5", "space_group": "Pmmn", "property": "the electronic and static permittivities, Born charges and optical vibrations at Γ", "method": {"name": "the dielectric response, starting from the crystal as relaxed in r²SCAN+U (U = 1 eV on V)", "program": "our DFT code", "run_in": "r²SCAN+U, with PBEsol+U's ε∞", "by_quantity": ["birefringence: PBEsol+U, on the structure from r²SCAN+U, of the electrons alone, at long wavelengths; in size", "electronic permittivity: PBEsol+U, on the structure from r²SCAN+U", "refractive index: PBEsol+U, on the structure from r²SCAN+U, of the electrons alone, at long wavelengths"], "in_general": "Perturbation theory gives the electronic permittivity and, except in most magnets, the Born charges. Where it can't take the ground state's functional, another stands in. Harmonic vibrations give the ions' part. Against measurements, r²SCAN's electronic permittivity was typically 5% off (HSE06's 2%), at worst 31% high or 66% low, and the top frequency 3%. Across 120 crystals, r²SCAN's static permittivity was typically 4% off below 20, and 21% above. Our DFT code gives the electrons' response and force constants. A repeat uses VASP. Our own scripts take slopes where runs give only forces or Berry phases, impose symmetry and sum rules, find the modes, and apply Gonze and Lee's formulas."}, "caution": "Some of these results are doubtful; see the notes after them.", "values": {"electronic_permittivity": "8.39 (in PBEsol+U, on the structure from r²SCAN+U)", "static_permittivity": null, "refractive_index": "2.896 (in PBEsol+U, on the structure from r²SCAN+U)", "birefringence": "2.184 (in PBEsol+U, on the structure from r²SCAN+U)", "lowest_optical_vibration_at_Γ_in_cm⁻¹": "-212 (in r²SCAN+U)", "highest_vibration_at_Γ_without_the_longitudinal_shift_in_cm⁻¹": "1008 (in r²SCAN+U)", "highest_vibration_at_Γ_with_the_longitudinal_shift_in_cm⁻¹": 1058}, "structure": {"origin_choice": 2, "cell": {"a": 3.592, "b": 11.261, "c": 4.811}, "sites": [["Na", "2a", 0.25, 0.25, 0.1385], ["V", "4e", 0.25, 0.5988, 0.3914], ["O", "2b", 0.25, 0.75, 0.519], ["O", "4e", 0.25, 0.0722, 0.4864], ["O", "4e", 0.25, 0.6161, 0.0593]], "relaxed_in": "r²SCAN+U (U = 1 eV on V)", "starting_structure": "a measured one from the Crystallography Open Database"}, "notes_on_the_results": {"notes": ["Our DFT code calculated the vibrations at Γ and the Born charges in r²SCAN+U, from the forces and the Berry phases with atoms moved, for the relaxed crystal, in its magnetic order and averaged over that order's domains. Perturbation theory here doesn't take that functional with spin, so the electronic permittivity is PBEsol+U's, on the same structure. HSE06 gave no electronic permittivity. The response to a field didn't converge with the k-points of our usual mesh, and no finer one was run. So PBEsol stood in, with a U of 2.4 eV on V. In our tests PBEsol+U's value was 8 to 34% above HSE06's in seven magnets, so it doesn't compare well with another crystal's in HSE06.", "Electronic permittivity ε∞, with the ions held: 4.95 along a, 16.63 along b and 3.59 along c, with a mean of 8.39. Well below the gap and above the vibrations, the mean gives a refractive index of 2.896, and the birefringence is 2.184.", "Born charges in e, as means over directions: Na +0.93 (principal values +0.32, +1.08 and +1.38), V +2.72 (principal values +0.11, +3.69 and +4.37), O1 +1.82 (principal values −1.04, −0.89 and +7.39), O2 −3.01 (principal values −5.01, −3.77 and −0.26), O3 −1.08 (principal values −2.65, −0.69 and +0.11).", "The static permittivity is too unsure to count as a result. A vibration at Γ is imaginary, at 212i cm⁻¹, so in r²SCAN+U the crystal would distort, unless zero-point motion or heat holds it. The ions' response holds only at a minimum. Moving the atoms along the vibration at 212i cm⁻¹ would lower the space group to Pmn2_1. From the electrons and the real vibrations alone, the static permittivity would be 9.97 along a, 35.9 along b and 6.29 along c, with a mean of 17.4.", "Optical vibrations at Γ, without the longitudinal shift, run from 212i to 1008 cm⁻¹, and number 45. Other imaginary ones lie at 86i cm⁻¹. The lowest one's kinetic energy is 78% O and 14% V, and the highest one's 74% O and 26% V. With the field that a long polar wave brings, the highest frequency in any direction is 1058 cm⁻¹.", "By site, the lowest vibration's kinetic energy is 53% O1, 18% O2 and 14% V.", "For comparison, the crystal was relaxed again and calculated wholly in PBEsol, with a U of 2.4 eV on V. Its volume there is 1.0% larger. That gives a mean electronic permittivity of 8.28 and no firm static one, with the lowest vibration at 325i cm⁻¹."], "on_the_method": {"caveats": ["The static permittivity is too unsure to count as a result. A vibration at Γ is imaginary, at 212i cm⁻¹, so in r²SCAN+U the crystal would distort, unless zero-point motion or heat holds it.", "Other imaginary ones lie at 86i cm⁻¹.", "Our DFT code calculated the vibrations at Γ and the Born charges in r²SCAN+U, from the forces and the Berry phases with atoms moved, for the relaxed crystal, in its magnetic order and averaged over that order's domains. Perturbation theory here doesn't take that functional with spin, so the electronic permittivity is PBEsol+U's, on the same structure. HSE06 gave no electronic permittivity. The response to a field didn't converge with the k-points of our usual mesh, and no finer one was run. So PBEsol stood in, with a U of 2.4 eV on V. In our tests PBEsol+U's value was 8 to 34% above HSE06's in seven magnets, so it doesn't compare well with another crystal's in HSE06."]}}, "run_times": {"this_calculation": ["Our DFT code, r²SCAN+U finite-difference Γ-point phonons with their ground state (32 atoms, 60 k-points, spin-polarised): 87 min on 16 vCPUs (AMD EPYC).", "Our DFT code, r²SCAN+U single point with Berry-phase polarisation, 53 runs (32 atoms, 144 k-points, spin-polarised): 3.2 to 14 min each on 16 vCPUs, summing to 6.3 h.", "Our DFT code, HSE06 single point (32 atoms, 18 k-points, spin-polarised): 6.5 min on 16 vCPUs (AMD EPYC).", "Our DFT code, HSE06 DFPT permittivity and Born charges with their ground state (32 atoms, 18 k-points, spin-polarised): 96 min on 32 vCPUs (Intel Xeon).", "Our DFT code, PBEsol+U single point (32 atoms, 24 k-points, spin-polarised): 41 s on 4 vCPUs (AMD EPYC).", "Our DFT code, PBEsol+U single point, 3 runs (32 atoms, spin-polarised): from 25 s (108 k-points) to 51 s (96 k-points) on 16 vCPUs, summing to 2.0 min.", "Our DFT code, PBEsol+U single point with band energies, 4 runs (32 atoms, 108 k-points, spin-polarised): from 41 s (bands at 63 k-points) to 2.2 min (bands at 125 k-points) on 16 vCPUs, summing to 5.8 min.", "Our DFT code, PBEsol+U DFPT permittivity and Born charges with their ground state (32 atoms, 60 k-points, 576-point k-mesh for the field's response in a reduced basis, spin-polarised): 6.3 min on 32 vCPUs (AMD EPYC).", "Our DFT code, PBEsol+U relaxation (32 atoms, 48 k-points, spin-polarised, 5 steps): 2.4 min on 16 vCPUs (Intel Xeon).", "Our DFT code, PBEsol+U DFPT Γ-point phonons, permittivity and Born charges with their ground state (32 atoms, 60 k-points, 576-point k-mesh for the field's response in a reduced basis, spin-polarised): 20 min on 32 vCPUs (AMD EPYC).", "Together these used 194 vCPU-hours."]}}